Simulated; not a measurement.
{"formula": "YbAlO3", "space_group": "Pnma", "property": "relaxed structure and formation energy", "method": {"name": "r²SCAN", "program": "our DFT code", "known_error": "On oxides and halides in our tests, it missed measured formation enthalpies by 0.07 eV per atom and volumes by 1% on average."}, "notes": ["A learned potential took the relaxation's first steps, and DFT finished it. No distortion of lower symmetry was looked for, except any that an order of spins or orbitals brings, so the crystal may be unstable against one.", "The values with spin–orbit coupling rest on a further run, with no atom moved and the spins started along c. All the others leave it out. In our tests on six compounds, our DFT code and VASP differed by 0.01 eV per atom on average in the coupling's effect on the formation energy.", "The hull is built from a list of measured and predicted phases of these elements, in the same method. Most of those were relaxed by a learned potential and then loosely by DFT, which in a few left the potential's cell as it was.", "A label such as O1 counts that element's sites, in the structure's order.", "The formation energy is relative to fcc Yb, fcc Al and O₂ molecules.", "r²SCAN binds trivalent Yb too weakly, by about 0.6 eV for each Yb atom beyond its usual error, and divalent YbCl₂ by 0.4, in our tests against measurement. It also puts Yb's filled 4f levels too high, which narrows the gap of a compound of divalent Yb or closes it.", "Beside the open 4f shell of trivalent Ce, Eu or Yb, the gap in r²SCAN usually opens at the 4f levels, and was 4 to 8 times too narrow in our tests on five oxides.", "With spin–orbit coupling a gap in r²SCAN is usually too narrow, so it needn't be nearer the real one than the gap without.", "r²SCAN can choose the wrong magnetic order, or give one to a crystal that really has none."], "caution": "Some of these results are doubtful; see the notes after them.", "values": {"formation_energy_eV_per_atom": -3.405, "energy_above_hull_meV_per_atom": 23, "cohesive_energy_eV_per_atom": 6.23, "band_gap_eV": 0.78, "gap_is_direct": false, "least_direct_gap_eV": 0.86, "density_g_per_cm3": 8.27, "volume_Å3_per_atom": 9.96, "magnetic_order": "ferromagnetic", "kind_of_order_is_decided_in_this_method": false, "net_moment_μB_per_formula_unit": 1.0, "formation_energy_with_spin_orbit_eV_per_atom": -3.429, "band_gap_with_spin_orbit_eV": 0.61, "dimensions_of_bonding": 3, "is_polar": false, "nearest_neighbours_Å": {"Al–O": 1.89, "Yb–O": 2.2}, "neighbours": {"Yb": "8 O at 2.20 to 2.53 Å [1 more O at 3.01 Å]", "Al": "6 O (2 at 1.89, 2 at 1.90 and 2 at 1.92 Å) [AlO₆ octahedron]", "O1": "2 Al at 1.89 Å (151° apart) and 2 Yb at 2.20 and 2.27 Å", "O2": "2 Al at 1.90 and 1.92 Å (149° apart) and 3 Yb (1 at 2.24, 1 at 2.48 and 1 at 2.53 Å)"}, "shortest_distances_of_other_pairs_Å": {"Yb–Al": 2.98, "Yb–Yb": 3.62, "Al–Al": 3.66}, "lowest_mixture_of_other_formulas": [{"formula": "Yb3Al5O12", "space_group": "Ia-3d", "share_of_atoms": 0.8, "formation_energy_eV_per_atom": -3.418, "structure_is_from": "the Materials Project"}, {"formula": "Yb2O3", "space_group": "Ia-3", "share_of_atoms": 0.2, "formation_energy_eV_per_atom": -3.469, "structure_is_from": "the Materials Project"}], "energy_above_that_mixture_meV_per_atom": 23}, "measured": ["The measured magnetic order is antiferromagnetic, at low temperature (quoted by Nikitin et al., arXiv:1808.01269, 2018).", "The measured Néel temperature is 0.88 K, from the heat capacity, on a single crystal (Wu et al., Nature Communications, 2019).", "A real order can be non-collinear, or repeat over a longer distance than any of the few arrangements that are calculated.", "Measured: optical gap 5.0 eV (295 K, optical absorption edge).", "Measured: saturation moment per atom 0.76 μB (2 K, angle-dependent magnetisation at 5 T)."], "structure": {"cell": {"a": 5.31, "b": 7.311, "c": 5.131}, "sites": [["Yb", "4c", 0.0567, 0.25, 0.4901], ["Al", "4a", 0, 0, 0], ["O", "4c", 0.474, 0.25, 0.5894], ["O", "8d", 0.1991, 0.5457, 0.6988]], "relaxed_in": "r²SCAN", "before_relaxation": {"source": "a calculated one from the Materials Project", "space_group": "Pnma", "cell": {"a": 5.266, "b": 7.415, "c": 5.23}, "sites": [["Yb", "4c", 0.0251, 0.25, 0.4944], ["Al", "4a", 0, 0, 0], ["O", "4c", 0.4929, 0.25, 0.544], ["O", "8d", 0.2236, 0.5233, 0.7219]]}}, "notes_on_the_results": {"notes": ["Through its 8 O, Yb shares faces with 2 Al, edges with 4 Yb and 4 Al, and corners with 6 Yb and 2 Al. Through its 6 O, Al shares faces with 2 Yb, edges with 4 Yb, and corners with 2 Yb and 6 Al (Al–O–Al 149 to 151°).", "Learned potentials relaxed some other structures of this formula and put them higher, and DFT didn't calculate them, so one may still be lower. The nearest are in space groups R-3c and P6_3/mmc, and are estimated to lie about 45 and 60 meV per atom higher.", "The relaxed crystal is itself among the listed phases, one from the Materials Project, and the Materials Project or the COD lists a sample in its space group.", "The magnetic order is undecided, since the lowest states are too close to rank with confidence.", "The gap depends on the order: in r²SCAN and on the same k-points, another state, with opposed spins and no net moment, has a gap that is 0.05 eV wider.", "The band gap is indirect, from Γ to the zone-boundary point k = (0.5, 0, 0.5). Both edges of the gap belong to the minority spin. The least direct gap within one spin lies at Γ. Here k is in the reciprocal axes of the conventional cell."]}, "run_times": {"relaxation_and_ground_state": ["Our DFT code, r²SCAN single point, 8 runs (20 atoms): from 12 s (96 k-points, light settings) to 76 s (96 k-points, spin-polarised, light settings) on 4 vCPUs (AMD EPYC), summing to 6.6 min.", "Our DFT code, r²SCAN single point, 16 runs (spin-polarised): from 18 s (20 atoms, 128 k-points, light settings) to 3.8 min (40 atoms, 48 k-points, light settings) on 16 vCPUs (AMD EPYC), summing to 21 min.", "Our DFT code, r²SCAN relaxation (20 atoms, 96 k-points, spin-polarised, 10 steps): 2.5 min on 16 vCPUs (AMD EPYC).", "Our DFT code, r²SCAN single point with band energies, 3 runs (20 atoms, spin-polarised): from 29 s (72 k-points, bands at 19 k-points) to 61 s (192 k-points, bands at 139 k-points) on 16 vCPUs (AMD EPYC), summing to 2.3 min.", "Our DFT code, r²SCAN+SOC single point with band energies, 2 runs (20 atoms, 72 k-points): 3.0 min (bands at 19 k-points) and 6.9 min (with a search for the band edges over many further k-points) on 16 vCPUs (AMD EPYC).", "Together these used 10 vCPU-hours."]}}